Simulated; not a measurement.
{"formula": "Rb3OsO4(OH)2", "space_group": "P2_1/m", "property": "magnetic ground state among collinear orders", "method": {"name": "r²SCAN", "program": "dft", "known_error": "On insulators without a U in our tests, it told rightly whether a magnet has a net moment or is an antiferromagnet in 124 of 135, missed measured ordered moments by 0.4 μB on average, and gave an order to 9 of 22 that really have none. Its competing phases and elements may have used any of our builds. Put on one zero, their energies agreed within 0.13 meV per atom in nine of ten, but about one magnetic run in fifty ended in another state."}, "notes": ["The moments are spins alone, and a site's is that within a sphere whose radius is about 0.4 of its atom's shortest bond. That holds only a third to three quarters of a 4d or 5d ion's spin.", "A label such as O4 counts that element's sites, in the structure's order.", "The values with spin–orbit coupling rest on a further run, with no atom moved and the spins started along c. All the others leave it out.", "The magnetic orders were compared without spin–orbit coupling, which is strong on Os, and can change which is lowest."], "caution": "Some of these results are doubtful; see the notes after them.", "values": {"magnetic_order": "ferromagnetic", "kind_of_order_is_decided_in_this_method": false, "net_moment_μB_per_formula_unit": 1.0, "magnetisation_T": 0.06, "site_moments_μB": {"Os": 0.35, "O4": 0.14}, "with_spin_orbit": {"sizes_of_spin_moments_μB": {"Os": 0.34}, "net_spin_moment_μB_per_formula_unit": 0.97}, "without_it_on_the_same_k_points": {"sizes_of_spin_moments_μB": {"Os": 0.35}, "net_spin_moment_μB_per_formula_unit": 1.0}, "list_of_orders": [{"order": "spins opposed in none of the Os–Os pairs at 5.31 Å, none at 6.66 Å and all at 6.76 Å", "energy_meV_per_magnetic_atom": -0.7}, {"order": "spins opposed in none of the Os–Os pairs at 5.31 Å, all at 6.66 Å and all at 6.76 Å", "energy_meV_per_magnetic_atom": -0.7}, {"order": "spins opposed in all of the Os–Os pairs at 5.31 Å, none at 6.66 Å and none at 6.76 Å", "energy_meV_per_magnetic_atom": -0.3}, {"order": "spins opposed in all of the Os–Os pairs at 5.31 Å, all at 6.66 Å and none at 6.76 Å", "energy_meV_per_magnetic_atom": -0.2}, {"order": "parallel spins", "energy_meV_per_magnetic_atom": 0}]}, "structure": {"cell": {"a": 6.659, "b": 9.692, "c": 6.761, "beta": 117.63}, "sites": [["Rb", "2e", 0.0034, 0.25, 0.0755], ["Rb", "4f", 0.2448, 0.5704, 0.5153], ["Os", "2e", 0.3982, 0.25, 0.8187], ["O", "2e", 0.1628, 0.25, 0.5448], ["O", "2e", 0.517, 0.25, 0.1136], ["O", "4f", 0.1907, 0.0871, 0.8498], ["O", "4f", 0.4296, 0.6155, 0.2139], ["H", "4f", 0.2902, 0.0331, 0.9795]], "relaxed_in": "r²SCAN", "starting_structure": "a calculated one from the Open Quantum Materials Database"}, "ground_state": {"method": "r²SCAN", "program": "dft", "energy_above_hull_meV_per_atom": 1}, "notes_on_the_results": {"notes": ["By their coarse meshes of k-points, the list's energies can be several meV off.", "The lowest orders that were compared lie within 1 meV per magnetic atom of each other, so in this method the crystal would order only below about 10 K, if at all, unless other pairs of spins couple more strongly.", "The magnetic order is undecided, since the lowest states are too close to rank with confidence. One of them has opposed spins and no net moment, and the values are for another.", "No state is clearly lower than this one, of those found from 13 collinear starts. The list's distances and energies, per Os, are from rougher runs with fewer k-points, on the structure relaxed from parallel spins. With the full k-points, and relaxed only where that promised a gain, the best other state lies 0.7 meV per Os lower. That is so slight that parallel spins are shown by convention. In the rougher runs, an opposed order at −0.3 meV per Os has a gap in r²SCAN that is 0.07 eV wider than parallel spins'. The list leaves out further states, from −0.2 up.", "Without a U, the gap in r²SCAN of a compound with moments on an open d shell can be several times too narrow."]}}